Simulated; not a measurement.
{"material": "amorphous B₇₅N₁₅Si₁₀ at 2.356 g/cm³", "nominal_atomic_percent": {"B": 75.0, "N": 15.0, "Si": 10.0}, "how_its_cells_were_made": "Learned potentials (NEPs) cooled 6 melts of about 100 atoms (starting temperature 2700 to 3600 K) at 6 to 130 K/ps, at the stated density. Of several coolings of each, the amorphous one of lowest energy was annealed by the learned potential PET-MAD. The amorphous ones were 6 from NEP89. VASP, in r²SCAN+rVV10 without spin, then relaxed each glass's atoms at 0 K. Springs hindered gas molecules from forming while it was hot. The density is an input. So fast a quench leaves far more dangling bonds than a real film has, and the composition may really crystallise or unmix.", "cell": "Number 4 of 6. One cell's values scatter about the glass's.", "atoms_in_the_cell": {"B": 75, "N": 15, "Si": 10}, "structure": {"method": "A learned potential's quench, last relaxed in r²SCAN+rVV10 by our DFT code.", "cubic_cell_side_angstrom": 9.717, "positions_angstrom": {"B": [[3.88, 4.48, 5.69], [9.53, 3.61, 6.75], [6.55, 5.09, 3.4], [6.79, 1.55, 1.81], [8.87, 8.19, 7.02], [6.32, 4.19, 0.08], [9.36, 7.67, 1.85], [8.26, 7.53, 5.61], [5.99, 9.15, 5.66], [8.9, 9.58, 8.18], [1.1, 7.26, 2.47], [1.66, 7.54, 8.54], [3.48, 1.52, 0.09], [2.21, 6.48, 1.2], [9.36, 4.47, 9.43], [8.3, 1.31, 7.42], [5.05, 3.58, 4.62], [1.62, 7.5, 5.61], [7.26, 0.35, 8.64], [8.05, 4.66, 4.42], [0.01, 0.12, 4.24], [8.77, 3.22, 3.68], [7.59, 8.37, 8.3], [5.23, 5.9, 6.02], [5.06, 1.9, 4.56], [6.49, 1.05, 5.06], [7.76, 7.07, 9.56], [2.06, 3.66, 4.98], [1.12, 5.44, 2.36], [8.27, 2.63, 2.15], [3.3, 2.22, 2.25], [5.95, 0.96, 3.22], [5.1, 3.39, 1.18], [5.47, 4.19, 6.21], [5.0, 9.23, 2.91], [3.6, 4.53, 3.97], [6.44, 4.85, 5.05], [5.0, 0.78, 6.02], [5.31, 4.1, 2.79], [2.6, 3.51, 6.55], [7.76, 4.16, 8.67], [4.17, 9.08, 5.47], [6.63, 9.36, 4.1], [7.94, 4.16, 0.84], [0.76, 5.99, 6.09], [7.81, 1.76, 5.87], [6.74, 7.79, 4.85], [4.55, 7.6, 0.77], [8.16, 4.52, 2.63], [3.52, 9.3, 3.88], [2.02, 4.19, 3.23], [9.0, 6.41, 6.88], [1.38, 3.64, 7.83], [3.27, 7.7, 5.2], [1.45, 0.11, 9.37], [8.09, 3.0, 7.24], [8.26, 9.16, 3.56], [6.7, 3.21, 1.53], [8.53, 3.22, 5.43], [8.88, 0.84, 0.56], [3.54, 0.99, 5.0], [6.94, 8.16, 6.65], [9.23, 5.3, 1.41], [8.81, 5.97, 5.22], [0.19, 6.1, 9.62], [2.2, 1.96, 5.63], [5.83, 6.43, 4.41], [4.03, 6.24, 4.78], [4.09, 1.13, 3.29], [0.25, 8.64, 5.64], [8.44, 5.7, 8.32], [3.73, 8.99, 8.86], [0.76, 7.43, 7.1], [6.78, 5.72, 9.09], [1.17, 4.41, 6.29]], "N": [[1.59, 6.54, 9.56], [3.9, 2.63, 0.94], [7.38, 0.58, 0.61], [4.59, 7.78, 8.98], [0.89, 3.62, 9.17], [9.32, 1.97, 1.28], [1.89, 2.75, 2.46], [4.27, 0.61, 9.05], [8.96, 6.78, 0.8], [9.71, 0.02, 9.41], [5.37, 8.45, 1.66], [3.68, 6.66, 1.47], [2.08, 1.23, 0.26], [2.31, 8.81, 8.83], [8.3, 8.49, 2.29]], "Si": [[1.64, 8.64, 3.79], [4.52, 5.97, 2.83], [7.01, 8.58, 1.09], [5.52, 1.07, 7.95], [1.16, 2.55, 0.82], [5.64, 6.85, 7.9], [6.04, 3.3, 7.88], [0.62, 6.37, 4.12], [0.22, 1.07, 6.12], [0.82, 2.19, 3.91]]}}, "density": {"method": "It's an input.", "g_per_cm3": 2.36}, "pressure": {"method": "The static pressure at that density, in r²SCAN+rVV10 by our DFT code.", "known_error": "It was within 1.5 GPa of VASP's in 19 films. It depends on the quench, and isn't a prediction of a deposited film's stress.", "gpa": -2.9}, "thermal_conductivity": {"method": "Calculated by the harmonic theory of Allen and Feldman, in r²SCAN+rVV10 without spin, by our plane-wave PAW DFT code. That relaxed the cell's atoms again at its volume, to 0.003 eV/Å, and found its force constants by perturbation theory, at 500 eV and the k-point (¼, ¼, ¼). They were interpolated to 4×4×4 wavevectors. The long-ranged forces of the Born charges are left out in this cell, where the filled and empty levels at that k-point, which may be a defect's, lie within 0.5 eV, and the levels there are smeared by 0.05 eV. A mode's diffusivity sums its couplings to the others by the heat flux, and we gave that sum's delta function a Gaussian's standard deviation of 2 meV, which is four spacings of the lower half of the modes. The modes have Bose–Einstein statistics, and the structure is frozen at every temperature. Anharmonicity, the long free paths of sound waves, any electrons' heat and a film's interfaces are left out.", "known_error": "It failed its check, and can read far too low. For 17 films of silicon nitride, silicon and carbon at room temperature, it gave a median 0.7 of the measured value, and 0.4 to 1.0 for eight in ten. It told them apart no better than one constant does. Hydrogenated silicon came out at a third of the measured value, and a bulk diamond-like carbon at under a tenth. Three carbon films read 0.8 to 1.5 at room temperature, and 0.4 to 0.9 at 100 K.", "cautions": ["Some of these results are doubtful; see the notes after them."], "at_300_k_w_per_m_k": 1.26, "along_x_y_and_z_at_300_k_w_per_m_k": [1.36, 1.2, 1.23], "by_temperature_w_per_m_k": {"100 K": 0.432, "150 K": 0.717, "200 K": 0.95, "250 K": 1.13, "300 K": 1.26, "400 K": 1.44, "500 K": 1.54, "600 K": 1.6}, "notes_on_the_results": {"cautions": ["In this cell, halving or doubling the Gaussian changes the value at 100 K by 20%."]}}, "run_times": ["r²SCAN+rVV10 relaxation, perturbation theory and Allen–Feldman sums in our DFT code (100 atoms): 301 s on 16 vCPUs (AMD EPYC)."]}